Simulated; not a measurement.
{"formula": "Fr4HfS4", "space_group": "I-42m", "property": "spin–orbit splittings at the band edges", "method": {"name": "r²SCAN with spin–orbit coupling", "program": "dft", "known_error": "In our tests on 11 semiconductors with no atom heavier than tellurium, r²SCAN's split-off energies were typically 5% under the measured ones (in Carrier and Wei, arXiv:cond-mat/0403409), while its gaps are usually too narrow, and its spin splittings have had only one test against measurement (Sakano et al., arXiv:1205.3005)."}, "notes": ["The bands, and so the gap, were made self-consistent with spin–orbit coupling, with no atom moved.", "Coordinates of k are in the reciprocal axes of the conventional cell.", "The remaining notes are on the crystal's structure and ground state.", "Nearly all the compounds of Fr from which the hull is built are copies of like elements' compounds, so a missing competing phase is likelier than usual.", "The gap in r²SCAN+rVV10 is typically 20 to 30% too narrow, by our tests."], "structure": {"cell": {"a": 7.125, "c": 14.079}, "sites": [["Fr", "8i", 0.194, 0.194, 0.3536], ["Hf", "2a", 0, 0, 0], ["S", "8i", 0.1926, 0.1926, 0.0995]], "relaxed_in": "r²SCAN+rVV10", "starting_structure": "a guess, made by putting other elements into another crystal's structure, with its cell estimated from like compounds, by learned potentials and a fit to DFT's volumes"}, "values": {"r²SCAN_gap_without_the_coupling_eV": 3.19, "r²SCAN_gap_with_the_coupling_eV": 3.15, "valence_top_at": "near k = (0.02, 0.02, 1)", "conduction_bottom_at": "Γ", "valence_spin_splitting_meV": 4, "valence_spin_splitting_coefficient_α_eV_Å": 0.07, "conduction_spin_splitting_meV": 0, "conduction_spin_splitting_coefficient_α_eV_Å": "under 0.05"}, "ground_state": {"method": "r²SCAN+rVV10", "program": "dft", "energy_above_hull_meV_per_atom": 8, "magnetic_order": "none"}, "notes_on_the_results": {"notes": ["Without the coupling, the valence edge at Γ has three levels within 208 meV. With it, the second pair of levels there lies 134 meV lower than the first, and the third 276 meV lower. The closest fit to one threefold level has a split-off energy of 159 meV. That doesn't count as a value, since the fit misses one of the levels by 22 meV.", "Without the coupling, the conduction edge isn't a threefold level that lies clear of the other bands, so it gets no split-off energy.", "Spins at the valence edge: the band's two branches lie 3.7 meV apart. The edge lies 0.026 Å⁻¹ from the zone-boundary point k = (0, 0, 1), where time reversal makes them meet, and under 1 meV higher than the band there. Near that point they part by 2αk, with a linear coefficient α of 0.07 eV Å across [0 0 1] and next to nothing along it. The spins turn the opposite way to k as k goes round the point, in Dresselhaus's pattern. Their component along any one axis makes up at most 50% of their squared length, with each direction of k weighted by its splitting squared. Rashba's pattern makes up 0% of the spins' squared length, with the same weights.", "Spins at the conduction edge: the band's two branches lie within 1 meV of each other. Near Γ they have no splitting that is linear in k, or one with a coefficient under 0.05 eV Å."]}, "run_times": {"this_property": ["r²SCAN single point, 2 runs (9 atoms): 22 s (32 k-points) and 36 s (147 k-points) on 4 vCPUs (Intel Xeon).", "r²SCAN single point with band energies, 2 runs (9 atoms, 32 k-points): 51 s (bands at 15 k-points) and 58 s (bands at 40 k-points) on 4 vCPUs (Intel Xeon).", "r²SCAN+SOC single point with band energies (9 atoms, 32 k-points, with a search for the band edges over many further k-points): 3.1 min on 16 vCPUs (Intel Xeon).", "Together these used 60 vCPU-minutes."]}}